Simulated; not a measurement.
{"formula": "ScCoRuSn", "space_group": "F-43m", "property": "a calculation that gave no result", "of": {"calculation": "a metal's optical spectrum", "settings": {"wavelength": 633, "thickness": 10, "windows": true}}, "method": {"name": "a metal's optical spectrum, for the crystal as relaxed in r²SCAN", "program": "dft"}, "notes": ["The remaining notes are on the crystal's structure and ground state.", "r²SCAN puts the magnetic metals Cr, Fe and Co too low in energy beside many of their compounds, so one that has been made can seem unstable, most of all where that element is among its competing phases.", "r²SCAN can give a metal moments that are too large, or that the real one lacks, and can choose the wrong order."], "caution": "The crystal's structure or ground state is in some doubt; see the notes after the results.", "structure": {"cell": {"a": 6.293}, "sites": [["Sc", "4a", 0, 0, 0], ["Co", "4c", 0.25, 0.25, 0.25], ["Ru", "4d", 0.75, 0.75, 0.75], ["Sn", "4b", 0.5, 0.5, 0.5]], "relaxed_in": "r²SCAN", "starting_structure": "a calculated one from the Open Quantum Materials Database"}, "ground_state": {"method": "r²SCAN", "program": "dft", "energy_above_hull_meV_per_atom": 63, "magnetic_order": "antiferromagnetic"}, "notes_on_the_results": {"notes": ["The electrons settled in another state when the spectrum was calculated.", "The remaining notes are on the crystal's structure and ground state.", "A further run with spin–orbit coupling ended with markedly other moments than the ground state's, which may or may not be the coupling's doing."]}, "run_times": {"this_calculation": ["r²SCAN single point with independent-particle optics (8 atoms, 1,728 k-points, 69 empty bands, spin-polarised): 3.3 h on 16 vCPUs (AMD EPYC)."]}}